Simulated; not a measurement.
{"formula": "Sc4Zr9Zn11", "space_group": "Cmmm", "property": "Bader charges", "method": {"name": "r²SCAN, with Bader's analysis of the density", "program": "our DFT code", "known_error": "In our tests on over 100 crystals, our DFT code's and VASP's mean charges of an element differed by 0.01 e in the median, and by about 0.3 e at most, in perchlorates, where our DFT code's match a calculation with all the electrons."}, "notes": ["Sites are numbered by element in the order of the structure's list, and are given only where an element's atoms differ by 0.05 e or more.", "A Bader charge is not an oxidation state: in a salt it's usually smaller, and in an alloy it also counts how the atoms share the space.", "Our own script averages the atoms' charges, and gives any maximum of the density on a bond between two like atoms of a non-metal or metalloid to those atoms.", "Electrons between the atoms, as in an electride, count as an atom's unless the density has a maximum there.", "The remaining notes are on the crystal's structure and ground state.", "r²SCAN can give a metal moments that are too large, or that the real one lacks, and can choose the wrong order."], "caution": "The crystal's structure or ground state is in some doubt; see the notes after the results.", "structure": {"cell": {"a": 14.211, "b": 20.51, "c": 3.105}, "sites": [["Sc", "8p", 0.1653, 0.0849, 0], ["Zr", "2a", 0, 0, 0], ["Zr", "8p", 0.112, 0.4079, 0], ["Zr", "8p", 0.1159, 0.2337, 0], ["Zn", "2c", 0.5, 0, 0.5], ["Zn", "4h", 0.2854, 0, 0.5], ["Zn", "4j", 0, 0.1298, 0.5], ["Zn", "4j", 0, 0.3186, 0.5], ["Zn", "8q", 0.2306, 0.3192, 0.5]], "relaxed_in": "r²SCAN", "starting_structure": "a calculated one from the Alexandria database"}, "values": {"mean_charges_e": {"Sc": 1.27, "Zr": 0.93, "Zn": -1.22}, "charges_of_unlike_sites_e": {"Zr1": -0.02, "Zr2": 1.06, "Zr3": 1.03, "Zn1": -0.99, "Zn2": -1.37, "Zn3": -1.39, "Zn4": -1.13, "Zn5": -1.16}, "mean_basin_volumes_Å3": {"Sc": 13.2, "Zr": 18.1, "Zn": 21.5}}, "ground_state": {"method": "r²SCAN", "program": "our DFT code", "energy_above_hull_meV_per_atom": 82, "magnetic_order": "antiferromagnetic"}, "notes_on_the_results": {"notes": ["The remaining notes are on the crystal's structure and ground state.", "A non-collinear magnetic order, of which none was calculated, is likely to be lower.", "In its magnetic order, a distortion shifts atoms by up to 0.01 Å, which is averaged out in the structure that is given."]}, "run_times": {"this_property": ["Our DFT code, r²SCAN single point with Bader charges (96 atoms, 64 k-points, spin-polarised): 26 min on 32 vCPUs (Intel Xeon)."]}}